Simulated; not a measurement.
{"formula": "NaY(BH4)4", "space_group": "C222_1", "property": "elastic stiffness", "method": {"name": "r²SCAN, from the stresses under small strains with the atoms relaxed, at 0 K", "program": "dft", "known_error": "In our tests of r²SCAN on semiconductors and insulators without moments, the bulk modulus was typically 6% from the measured one (167 crystals), and the shear modulus 4%, mostly too high (57)."}, "notes": ["The remaining notes are on the crystal's structure and ground state.", "The gap in r²SCAN is typically 20 to 30% too narrow, by our tests."], "caution": "Some of these results are doubtful; see the notes after them.", "structure": {"cell": {"a": 8.561, "b": 12.145, "c": 9.133}, "sites": [["Na", "4a", 0.0645, 0, 0], ["Y", "4b", 0, 0.6547, 0.25], ["B", "8c", 0.0019, 0.2276, 0.9698], ["B", "8c", 0.2382, 0.4614, 0.7508], ["H", "8c", -0.0003, 0.1729, 0.4211], ["H", "8c", 0.0314, 0.3241, 0.9998], ["H", "8c", 0.102, 0.1976, 0.8807], ["H", "8c", 0.125, 0.2255, 0.5942], ["H", "8c", 0.1411, 0.4948, 0.8395], ["H", "8c", 0.1438, 0.0149, 0.7433], ["H", "8c", 0.1755, 0.466, 0.6291], ["H", "8c", 0.236, 0.1362, 0.2764]], "relaxed_in": "r²SCAN", "starting_structure": "a calculated one from the Materials Project"}, "values": {"bulk_modulus_GPa": null, "shear_modulus_GPa": null, "young_modulus_GPa": null, "poisson_ratio": null, "elastically_stable": null, "elastic_constants_GPa": null, "density_g_per_cm3": 1.2}, "ground_state": {"method": "r²SCAN", "program": "dft", "energy_above_hull_meV_per_atom": 14, "magnetic_order": "none"}, "notes_on_the_results": {"notes": ["A strain of about 1% moves atoms by up to 0.16 Å, too far for the stresses to be taken as linear in it, so there are no reliable elastic constants. The crystal is very soft along that motion, or unstable. Atoms of the site H5, counting that element's sites in the structure's order, move furthest, one of them roughly along [2−10], under the strain ε₃ = +1%, ε₆ = −1.5% (x along a and y in the plane of a and b).", "A linear fit to the stresses all the same gives, in GPa, C₁₁ = 8.1, C₁₂ = 2.1, C₁₃ = −0.5, C₂₂ = 11.7, C₂₃ = 0.8, C₃₃ = 5.2, C₄₄ = 3.6, C₅₅ = 1.6, C₆₆ = −5.6 (atoms relaxed under strains of about 1%, x along a and y in the plane of a and b). By those the crystal would be mechanically unstable. These numbers may be far off, and don't count as results."]}, "run_times": {"this_property": ["r²SCAN relaxation in a fixed cell for the elastic constants, 6 runs (44 atoms, 48 k-points): from 23 s (5 steps) to 45 s (6 steps) on 16 vCPUs (AMD EPYC), summing to 3.2 min."]}}